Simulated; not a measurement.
{"formula": "C5H11ClN4O", "space_group": "P2_1", "property": "relaxed structure and formation energy", "method": {"name": "r²SCAN+rVV10", "program": "dft", "known_error": "On molecular and organic crystals with hydrogen in our tests, none with a Hubbard U, it put 14 formation energies 0.1 eV per atom below their measured enthalpies, and made volumes 5% too small, on average. Its competing phases and elements may have used any of our builds. Put on one zero, their energies agreed within 0.13 meV per atom in nine of ten, but about one magnetic run in fifty ended in another state."}, "notes": ["The hull is built from a list of measured and predicted phases of these elements, in the same method. Most of those were relaxed by a learned potential and then loosely by DFT, which in a few left the potential's cell as it was.", "The formation energy leaves out zero-point energy, which matters with so much hydrogen, and in our tests those of compounds rich in N–H bonds lay 0.06 to 0.19 eV per atom below their measured enthalpies.", "The cohesive energy is relative to free atoms, and not to free molecules.", "An organic compound can lie far above the hull and still keep, since its bonds change only over high barriers.", "The groups are judged by their atoms' distances, and leave out bonds to metals.", "A label such as C1 counts that element's sites, in the structure's order.", "The formation energy is relative to graphite, H₂ molecules, O₂ molecules, N₂ molecules and Cl₂ molecules.", "Our list of phases has no other structure of this formula, so none was compared.", "In a crystal of molecules, the gap in r²SCAN+rVV10 was typically 35 to 45% narrower than by G₀W₀ in our tests."], "structure": {"cell": {"a": 5.097, "b": 10.396, "c": 7.301, "beta": 94.87}, "sites": [["C", "2a", 0.0583, 0, 0.4636], ["C", "2a", 0.053, 0.6351, 0.5569], ["C", "2a", 0.0702, 0.5315, 0.8598], ["C", "2a", 0.0742, 0.4321, 0.7059], ["C", "2a", 0.1735, 0.0202, 0.0368], ["H", "2a", -0.005, 0.4566, 0.4083], ["H", "2a", 0.0294, 0.8446, 0.261], ["H", "2a", 0.0759, 0.2073, 0.5106], ["H", "2a", 0.0865, 0.2166, 0.2087], ["H", "2a", 0.1774, 0.9244, 0.9755], ["H", "2a", 0.2431, 0.7126, 0.7958], ["H", "2a", 0.243, 0.5262, 0.9578], ["H", "2a", 0.2505, 0.6413, 0.5111], ["H", "2a", 0.2775, 0.4089, 0.6819], ["H", "2a", 0.3497, 0.0311, 0.1316], ["H", "2a", 0.416, 0.9467, 0.5525], ["O", "2a", 0.3362, 0.0049, 0.4582], ["N", "2a", 0.0729, 0.66, 0.7609], ["N", "2a", 0.1622, 0.1183, 0.8903], ["N", "2a", 0.3728, 0.1585, 0.8453], ["N", "2a", 0.4478, 0.7053, 0.2084], ["Cl", "2a", 0.4214, 0.3359, 0.2217]], "relaxed_in": "r²SCAN+rVV10", "before_relaxation": {"source": "a measured one from the Crystallography Open Database", "space_group": "P2_1", "cell": {"a": 5.159, "b": 10.539, "c": 7.416, "beta": 93.9}, "sites": [["C", "2a", 0.0501, 0, 0.4625], ["C", "2a", 0.0516, 0.6347, 0.5539], ["C", "2a", 0.0671, 0.5361, 0.8552], ["C", "2a", 0.076, 0.4364, 0.7051], ["C", "2a", 0.1707, 0.024, 0.0382], ["H", "2a", 0.006, 0.4597, 0.419], ["H", "2a", 0.019, 0.8637, 0.262], ["H", "2a", 0.056, 0.1947, 0.507], ["H", "2a", 0.082, 0.2167, 0.216], ["H", "2a", 0.173, 0.9427, 0.983], ["H", "2a", 0.205, 0.7097, 0.781], ["H", "2a", 0.222, 0.5347, 0.936], ["H", "2a", 0.237, 0.6387, 0.513], ["H", "2a", 0.273, 0.4147, 0.687], ["H", "2a", 0.33, 0.0357, 0.116], ["H", "2a", 0.384, 0.9577, 0.531], ["O", "2a", 0.3263, 0.0026, 0.4567], ["N", "2a", 0.0633, 0.6618, 0.7549], ["N", "2a", 0.1571, 0.1236, 0.8958], ["N", "2a", 0.3702, 0.1595, 0.8486], ["N", "2a", 0.4507, 0.7025, 0.2077], ["Cl", "2a", 0.4331, 0.3344, 0.2248]]}}, "values": {"formation_energy_eV_per_atom": -0.202, "energy_above_hull_meV_per_atom": 266, "cohesive_energy_eV_per_atom": 4.18, "band_gap_eV": 4.19, "gap_is_direct": false, "least_direct_gap_eV": 4.25, "density_g_per_cm3": 1.54, "volume_Å3_per_atom": 8.76, "magnetic_order": "none", "covalent_groups_of_non_metals_per_formula_unit": {"C5H11N4O": 1}, "dimensions_of_bonding": 0, "is_polar": true, "nearest_neighbours_Å": {"H–O": 0.98, "H–N": 1.04, "C–H": 1.09, "N–N": 1.13, "H–Cl": 2.11}, "neighbours": {"C1": "1 H at 1.09 Å, 1 O at 1.42 Å and 2 C at 1.52 and 1.53 Å", "C2 and C5": "2 H at 1.09 Å (108 to 111° apart), 1 N at 1.48 to 1.51 Å and 1 C at 1.51 to 1.52 Å (N–C–C 104 to 109°)", "C3": "1 H at 1.09 Å, 2 C at 1.51 and 1.53 Å and 1 N at 1.52 Å", "C4": "2 H at 1.09 Å (110° apart) and 2 C at 1.53 Å (C–C–C 104°)", "H1, H2, H3, H5, H7, H8, H9 and H10": "1 C at 1.09 Å", "H4 and H6": "1 N at 1.04 Å, facing 1 Cl at 2.11 to 2.15 Å (N–H···Cl 162 to 165°)", "H11": "1 O at 0.98 Å, facing 1 Cl at 2.12 Å (O–H···Cl 174°)", "O": "1 H at 0.98 Å and 1 C at 1.42 Å", "N1": "2 H at 1.04 Å (107° apart) and 2 C at 1.51 and 1.52 Å (C–N–C 108°)", "N2": "1 N at 1.22 Å and 1 C at 1.48 Å (N–N–C 117°)", "N3": "2 N at 1.13 and 1.22 Å (172° apart)", "N4": "1 N at 1.13 Å", "Cl": "3 H (1 at 2.11, 1 at 2.12 and 1 at 2.15 Å)"}, "lowest_mixture_of_other_formulas": [{"formula": "NH4Cl", "space_group": "P-43m", "share_of_atoms": 0.273, "formation_energy_eV_per_atom": -0.706, "structure_is_from": "the Materials Project"}, {"formula": "NH4CH2O2N", "space_group": "Ibam", "share_of_atoms": 0.25, "formation_energy_eV_per_atom": -0.731, "structure_is_from": "the Materials Project"}, {"formula": "NH3", "space_group": "P2_13", "share_of_atoms": 0.182, "formation_energy_eV_per_atom": -0.365, "structure_is_from": "the Materials Project"}, {"formula": "C", "share_of_atoms": 0.182}, {"formula": "C3H6N6", "space_group": "P2_1/c", "share_of_atoms": 0.114, "formation_energy_eV_per_atom": -0.23}], "energy_above_that_mixture_meV_per_atom": 266}, "measured": ["Measured at 150 K: a = 5.159 Å, b = 10.539 Å, c = 7.416 Å and β = 93.90° (Tan et al., Organic & biomolecular chemistry, 2007; COD 7151043). The relaxed volume is 4.2% smaller. In the measured cell, the relaxed fractional coordinates put every atom but H within 0.07 Å of its measured place, and every H within 0.25 Å. A measured place of H is often rough, above all where it was found with X-rays, which hardly see H and put it too near the atom that it is bonded to.", "Measured: volume 9.14 Å³/atom (150 K, diffraction)."], "notes_on_the_results": {"notes": ["DFT reaches this structure both by itself and after a learned potential has taken the relaxation's first steps. No distortion of lower symmetry was looked for, except any that an order of spins or orbitals brings, so the crystal may be unstable against one.", "The strongest bonds, judged by their lengths, form separate C₅H₁₁ON₄ groups and single Cl atoms, and the shortest contact between those is H–Cl at 2.11 Å. Between atoms other than H it is O–Cl at 3.10 Å.", "The relaxed crystal is itself among the listed phases, and the Materials Project or the COD lists a sample in its space group.", "No moments survive from a start with parallel spins.", "The band gap is indirect, from Γ to the zone-boundary point k = (0.5, 0, −0.5). The least direct gap lies at the zone-boundary point k = (0.5, 0, −0.5). Here k is in the reciprocal axes of the conventional cell."]}, "run_times": {"relaxation_and_ground_state": ["The learned potential PET-MAD, first guess at the structure, which DFT may not use (44 atoms): 25 s on 4 vCPUs (Intel Xeon).", "r²SCAN+rVV10 single point, 2 runs (44 atoms, 24 k-points, spin-polarised): 8 to 10 s each on 16 vCPUs (AMD EPYC).", "r²SCAN+rVV10 relaxation, 4 runs (44 atoms): from 14 s (16 k-points, 6 steps) to 23 s (16 k-points, 9 steps) on 16 vCPUs (AMD EPYC), summing to 82 s.", "r²SCAN+rVV10 single point with band energies, 2 runs (44 atoms, 36 k-points): 6 s (bands at 10 k-points) and 21 s (bands at 77 k-points) on 16 vCPUs (AMD EPYC).", "Together these used 36 vCPU-minutes."]}}